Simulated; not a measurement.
{"formula": "Ag2CuVTe4", "space_group": "P-42m", "property": "Raman spectrum", "method": {"name": "harmonic modes at Γ, from force constants by displacements in r²SCAN+rVV10, and Born charges and Raman tensors by perturbation theory in r²SCAN, with Placzek's formula for a powder's areas at 532 nm and 300 K, off resonance", "program": "The DFT code, with our own scripts for the modes, their symmetries and their areas", "known_error": "In our tests on 40 insulators, half of 110 measured Raman lines were met within 1.4%, and nine in ten within 7%; the line of largest area was the one that is measured strongest in 8 of 10 crystals (whose spectra we took from memory), and no efficiency was set against a measured one."}, "notes": ["Strongest means of largest area. Widths aren't calculated, and a narrow line may stand taller.", "Only a few kinds of bond are examined in naming a mode's motion, so it may also stretch others.", "Polar modes are given at their transverse frequencies, with only the Raman area that is scattered within about 15 cm⁻¹ of those. Their longitudinal and oblique waves scatter at other frequencies, and are left out of the lines, the total and the shares.", "Copper's filled 3d levels lie too high in r²SCAN, which often makes the gap far too narrow, so the electrons' response may be several times too large.", "Stability away from Γ wasn't calculated.", "The values leave out spin–orbit coupling.", "The remaining notes are on the crystal's structure and ground state.", "r²SCAN+rVV10 puts Cu's and Ag's filled d levels too high, so such a compound's gap is typically 0.6 to 1.1 eV too narrow, and can close."], "caution": "Some of these results are doubtful; see the notes after them.", "structure": {"cell": {"a": 6.275, "c": 5.911}, "sites": [["Ag", "2e", 0.5, 0, 0], ["Cu", "1b", 0.5, 0.5, 0.5], ["V", "1d", 0.5, 0.5, 0], ["Te", "4n", 0.2643, 0.2643, 0.2625]], "relaxed_in": "r²SCAN+rVV10", "starting_structure": "a calculated one, made by putting other elements into a structure from the Materials Project or the Crystallography Open Database and relaxing it with the learned potential PET-OMat"}, "values": {"lines_allowed_by_symmetry": 13, "strongest_line_cm-1": 153, "strongest_line_percent_of_area": 50, "strongest_line_efficiency_1e-9_per_cm_per_sr": 13000, "total_efficiency_1e-9_per_cm_per_sr": 27000, "lines": [{"frequency_cm-1": 45, "symmetry": "E", "area_percent_of_strongest": null, "kinetic_energy_and_motion": "Te 49%, Ag 35%, Cu 16%"}, {"frequency_cm-1": 77, "symmetry": "E", "area_percent_of_strongest": 10, "kinetic_energy_and_motion": "Te 57%, Ag 39%"}, {"frequency_cm-1": 90, "symmetry": "B2", "area_percent_of_strongest": "<1", "kinetic_energy_and_motion": "Te 73%, Cu 24%"}, {"frequency_cm-1": 128, "symmetry": "B2", "area_percent_of_strongest": 4, "kinetic_energy_and_motion": "Ag 71%, Te 15%"}, {"frequency_cm-1": 136, "symmetry": "E", "area_percent_of_strongest": 7, "kinetic_energy_and_motion": "Ag 52%, Te 31%"}, {"frequency_cm-1": 142, "symmetry": "B1", "area_percent_of_strongest": 22, "kinetic_energy_and_motion": "Te 100%"}, {"frequency_cm-1": 146, "symmetry": "A1", "area_percent_of_strongest": 49, "kinetic_energy_and_motion": "Te 100%"}, {"frequency_cm-1": 153, "symmetry": "A1", "area_percent_of_strongest": 100, "kinetic_energy_and_motion": "Te 100%"}, {"frequency_cm-1": 160, "symmetry": "E", "area_percent_of_strongest": 1, "kinetic_energy_and_motion": "Te 54%, Ag 46%"}, {"frequency_cm-1": 188, "symmetry": "B2", "area_percent_of_strongest": "<1", "kinetic_energy_and_motion": "Cu 60%, Te 37%; stretches Cu–Te"}, {"frequency_cm-1": 195, "symmetry": "E", "area_percent_of_strongest": 1, "kinetic_energy_and_motion": "Cu 63%, Te 31%; stretches Cu–Te"}, {"frequency_cm-1": 266, "symmetry": "E", "area_percent_of_strongest": 3, "kinetic_energy_and_motion": "V 79%, Te 17%; stretches V–Te"}, {"frequency_cm-1": 276, "symmetry": "B2", "area_percent_of_strongest": 2, "kinetic_energy_and_motion": "V 83%; stretches V–Te"}], "optical_modes_by_where_symmetry_allows_them": {"Raman": "2A1 + B1", "Raman and infrared": "4B2 + 6E", "neither Raman nor infrared": "2A2"}, "mean_electronic_permittivity": 9.07}, "ground_state": {"method": "r²SCAN+rVV10", "program": "dft", "energy_above_hull_meV_per_atom": 63, "magnetic_order": "none"}, "notes_on_the_results": {"notes": ["Its lines under 50 cm⁻¹ aren't counted among the strongest, in the shares or in the efficiencies. They lie close to the laser's own line, and their areas go nearly as the inverse square of an unsure frequency. As calculated, and in percent of the strongest line above 50 cm⁻¹, the area is 3 at 45 cm⁻¹.", "In the vibration at 153 cm⁻¹, with the largest move of an atom taken as 0.1 Å, the first-order changes of length include +0.05 Å for Cu–Te (2.52 Å long), +0.10 Å for V–Te (2.60 Å long) and +0.02 Å for Ag–Te (2.71 Å long).", "With a least direct gap of only 0.90 eV in r²SCAN+rVV10, the Raman strengths are rough, and in our test a gap of 1.2 eV gave ZnO the wrong strongest line. They grow fast as a gap narrows, so any error in the gap shows in them, and a laser of 2.33 eV that is near the real gap, or above it, gives other strengths, by resonance.", "The remaining notes are on the crystal's structure and ground state.", "The crystal's relaxation began in space group Cmm2 with 8 atoms in the primitive cell, and ended within 0.03 Å of the higher symmetry of space group P-42m."]}, "run_times": {"this_property": ["r²SCAN+rVV10 finite-difference Γ-point phonons with their ground state (8 atoms, 96 k-points): 6.7 min on 16 vCPUs (AMD EPYC).", "r²SCAN DFPT permittivity and Born charges with their ground state (8 atoms, 96 k-points, 10×10×10 k-mesh for the field's response in a reduced basis): 5.9 min on 16 vCPUs (AMD EPYC).", "r²SCAN DFPT Raman tensors and χ⁽²⁾ with their ground state (8 atoms, 4×4×4 k-mesh, 10×10×10 k-mesh for the field's response in a reduced basis): 41 min on 16 vCPUs (AMD EPYC).", "Together these used 14 vCPU-hours."]}}